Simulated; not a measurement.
{"formula": "La2Ru3PtGe4", "space_group": "P-4m2", "property": "electric field gradients and quadrupole couplings", "method": {"name": "r²SCAN", "program": "dft", "known_error": "These runs use's own PAW data, which differ from the ground state's."}, "notes": ["The gradients are for atoms at rest. Vzz is the tensor's principal value of largest size. A coupling is the size of eQVzz/h, for the isotope's tabulated quadrupole moment Q (Stone, IAEA, INDC(NDS)-0833, 2021). A site's number counts its element's sites in the structure's order.", "Spin–orbit coupling is left out, which can move the gradients at and beside Pt. In our tests it moved some heavy elements' by next to nothing, and Bi's in Bi₂Se₃ by over half.", "We haven't compared a gradient at Pt with measurement, so the known error doesn't cover it."], "values": {"sites": {"La": {"Vzz_1e21_V_per_m2": -11.5, "asymmetry": 0.04, "isotope": "139La", "quadrupole_coupling_size_MHz": 57.4, "highest_NQR_line_MHz": 12.3}, "Ru1": {"Vzz_1e21_V_per_m2": 5.58, "asymmetry": 0.0, "isotope": "101Ru", "quadrupole_coupling_size_MHz": 62.1, "highest_NQR_line_MHz": 18.6}, "Ru2": {"Vzz_1e21_V_per_m2": 5.98, "asymmetry": 0.0, "isotope": "101Ru", "quadrupole_coupling_size_MHz": 66.5, "highest_NQR_line_MHz": 20.0}, "Ru3": {"Vzz_1e21_V_per_m2": -7.17, "asymmetry": 0.0, "isotope": "101Ru", "quadrupole_coupling_size_MHz": 79.7, "highest_NQR_line_MHz": 23.9}, "Pt": {"Vzz_1e21_V_per_m2": -0.91, "asymmetry": 0.0, "Vzz_axis": "along c"}, "Ge1": {"Vzz_1e21_V_per_m2": -5.18, "asymmetry": 0.52, "isotope": "73Ge", "quadrupole_coupling_size_MHz": 24.5, "highest_NQR_line_MHz": 4.0}, "Ge2": {"Vzz_1e21_V_per_m2": 10.1, "asymmetry": 0.01, "isotope": "73Ge", "quadrupole_coupling_size_MHz": 47.6, "highest_NQR_line_MHz": 7.94}}}, "structure": {"cell": {"a": 4.261, "c": 10.407}, "sites": [["La", "2g", 0, 0.5, 0.2419], ["Ru", "1a", 0, 0, 0], ["Ru", "1b", 0.5, 0.5, 0], ["Ru", "1c", 0.5, 0.5, 0.5], ["Pt", "1d", 0, 0, 0.5], ["Ge", "2g", 0, 0.5, 0.6248], ["Ge", "2g", 0, 0.5, 0.8878]], "relaxed_in": "r²SCAN", "starting_structure": "a calculated one, made by putting other elements into a structure from the Materials Project or the Crystallography Open Database and relaxing it with the learned potential PET-OMat"}, "ground_state": {"method": "r²SCAN", "program": "dft", "energy_above_hull_meV_per_atom": 21, "magnetic_order": "none"}, "notes_on_the_results": {"notes": ["By Löwdin's projections in the DFT code, Pt's d orbitals hold 8.92 electrons, and dxy + dx²−y² − (dxz + dyz)/2 − dz² is −0.10, with z along the axis of Vzz. These counts move charge from anions to cations, so they compare only between sites with like neighbours, and to about 0.03 electron. A positive imbalance makes Vzz more positive, but uneven p orbitals, which aren't counted, often outweigh it.", "The gradient at Pt is what is left of large parts that cancel.", "At La, Ru1, Ru2, Ru3, Ge1 and Ge2, a coarser mesh of k-points may change the gradient by up to a quarter, or by 0.04 × 10²¹ V/m² where it is small."]}, "run_times": {"this_property": ["r²SCAN single point with electric field gradients (10 atoms, 2,250 k-points): 3.1 min on 4 vCPUs (Intel Xeon).", "r²SCAN single point with electric field gradients on a coarser k-mesh as a check (10 atoms, 968 k-points): 63 s on 4 vCPUs (Intel Xeon).", "r²SCAN single point (10 atoms, 486 k-points): 47 s on 4 vCPUs (AMD EPYC).", "Together these used 20 vCPU-minutes."]}}